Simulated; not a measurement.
{"formula": "Rb3ScNp2O9", "space_group": "P-3m1", "property": "band gap", "method": {"name": "HSE06, without phonons or spin–orbit coupling", "program": "dft", "known_error": "We have no test on such magnets, and in our tests on four magnetic dioxides of actinides HSE06 missed the measured gap by 0.3 eV on average."}, "notes": ["Spin–orbit coupling, which is left out, splits a partly filled f shell, and may change this gap markedly.", "The remaining notes are on the crystal's structure and ground state.", "A partly filled 5f shell has several states in r²SCAN, and a calculation can end in one that is up to 0.1 eV per atom above the lowest, with another gap and another ranking of the magnetic orders.", "The ground state's moments on neptunium are the spins alone, without the orbital moments that spin–orbit coupling brings. The real moments on neptunium, and their order, may be quite different, or they may vanish.", "r²SCAN puts the filled 5f levels of neptunium too high and the empty ones too low, so the real gap may be much wider than r²SCAN's, as it was by 1.5 to 2 eV in our tests of three dioxides.", "r²SCAN can choose the wrong magnetic order, or give one to a crystal that really has none."], "values": {"band_gap_eV": 3.36, "gap_type": "indirect", "valence_top_at": "K", "conduction_bottom_at": "Γ", "least_direct_gap_eV": 3.45, "least_direct_gap_at": "K", "band_gap_with_spin_orbit_eV": null}, "structure": {"cell": {"a": 5.958, "c": 7.305}, "sites": [["Rb", "1a", 0, 0, 0], ["Rb", "2d", "1/3", "2/3", 0.3366], ["Sc", "1b", 0, 0, 0.5], ["Np", "2d", "1/3", "2/3", 0.8256], ["O", "3e", 0.5, 0, 0], ["O", "6i", 0.1707, 0.8293, 0.6704]], "relaxed_in": "r²SCAN", "starting_structure": "a calculated one from the Alexandria database"}, "ground_state": {"method": "r²SCAN", "program": "dft", "energy_above_hull_meV_per_atom": 43, "band_gap_eV": 1.98, "band_gap_with_spin_orbit_eV": 1.66, "magnetic_order": "antiferromagnetic"}, "notes_on_the_results": {"notes": ["HSE06 with spin–orbit coupling isn't set up here for magnets. The change that the coupling makes in r²SCAN would leave a gap of 3.05 eV, but what it does to this partly filled shell there needn't hold in HSE06."]}, "run_times": {"this_property": ["HSE06 single point with band energies, 2 runs (15 atoms, 36 k-points, bands at 3 k-points, spin-polarised): 2.5 to 3.0 min each on 16 vCPUs (Intel Xeon).", "PBEsol+U single point, 2 runs (15 atoms, 18 k-points, spin-polarised): 24 s each on 4 vCPUs (Intel Xeon).", "PBEsol+U search for the lowest filling of the orbitals (15 atoms, 18 k-points, spin-polarised, light settings): 66 s on 4 vCPUs (Intel Xeon).", "Together these used 94 vCPU-minutes."]}}